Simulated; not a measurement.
{"formula": "Ca2MnRh3As4", "space_group": "P-4m2", "property": "electric field gradients and quadrupole couplings", "method": {"name": "r²SCAN", "program": "dft", "known_error": "In our tests on 74 crystals, none a known magnet or with a U, 83 quadrupole couplings lay typically 10% from the measured ones, but small ones can be far off, and in four salts with nearly degenerate d orbitals Fe's Mössbauer splittings were mostly 1.6 to 3 times too large."}, "notes": ["The gradients are for atoms at rest. Vzz is the tensor's principal value of largest size. A coupling is the size of eQVzz/h, for the isotope's tabulated quadrupole moment Q (Stone, IAEA, INDC(NDS)-0833, 2021). A site's number counts its element's sites in the structure's order.", "The remaining notes are on the crystal's structure and ground state.", "r²SCAN can give a metal moments that are too large, or that the real one lacks, and can choose the wrong order."], "caution": "Some of these results are doubtful; see the notes after them.", "values": {"sites": {"Ca": {"Vzz_1e21_V_per_m2": 0.52, "asymmetry": 0.32, "isotope": "43Ca", "quadrupole_coupling_size_MHz": 0.516, "highest_NQR_line_MHz": 0.109}, "Mn": {"Vzz_1e21_V_per_m2": 1.28, "asymmetry": 0.79, "isotope": "55Mn", "quadrupole_coupling_size_MHz": 10.2, "highest_NQR_line_MHz": 2.8}, "Rh1": {"Vzz_1e21_V_per_m2": -0.55, "asymmetry": 0.97}, "Rh2": {"Vzz_1e21_V_per_m2": -5.09, "asymmetry": 0.45}, "As1": {"Vzz_1e21_V_per_m2": -8.79, "asymmetry": 0.02, "Vzz_axis": "along c", "isotope": "75As", "quadrupole_coupling_size_MHz": 66.1, "highest_NQR_line_MHz": 33.1}, "As2": {"Vzz_1e21_V_per_m2": -10.2, "asymmetry": 0.05, "Vzz_axis": "along c", "isotope": "75As", "quadrupole_coupling_size_MHz": 76.7, "highest_NQR_line_MHz": 38.4}, "As3": {"Vzz_1e21_V_per_m2": -4.6, "asymmetry": 0.88, "Vzz_axis": "at right angles to c", "isotope": "75As", "quadrupole_coupling_size_MHz": 34.6, "highest_NQR_line_MHz": 19.4}}}, "structure": {"cell": {"a": 4.237, "c": 10.195}, "sites": [["Ca", "2g", 0, 0.5, 0.2569], ["Mn", "1a", 0, 0, 0], ["Rh", "1b", 0.5, 0.5, 0], ["Rh", "2g", 0, 0.5, 0.6182], ["As", "1c", 0.5, 0.5, 0.5], ["As", "1d", 0, 0, 0.5], ["As", "2g", 0, 0.5, 0.8597]], "relaxed_in": "r²SCAN", "starting_structure": "a calculated one from the Alexandria database"}, "ground_state": {"method": "r²SCAN", "program": "dft", "energy_above_hull_meV_per_atom": 89, "magnetic_order": "antiferromagnetic"}, "notes_on_the_results": {"notes": ["By Löwdin's projections, As1's p orbital along the axis of Vzz holds 1.31 electrons, and the two across it 1.10 each on average; As2's p orbital along the axis of Vzz holds 1.31 electrons, and the two across it 1.09 each on average; As3's p orbital along the axis of Vzz holds 1.39 electrons, and the two across it 1.27 each on average. These counts move charge from anions to cations, so they compare only between sites with like neighbours, and to about 0.03 electron. In our tests such counts followed large changes of a gradient, but not always those of about 10%.", "At Ca, Mn, Rh1 and Rh2, a coarser mesh of k-points may change the gradient by up to a quarter, or by 0.04 × 10²¹ V/m² where it is small.", "The gradients are those of the magnetic state, whose order, uneven filling of the orbitals or slight distortion can give a site a gradient or an asymmetry that the structure's symmetry forbids. Where it makes a site's atoms differ, the largest is given. Vzz runs from −4.60 to −4.18 at As3, from +0.45 to +0.52 at Ca and from −5.09 to −4.40 at Rh2. An NQR line leaves out the hyperfine field of that order, which would split it.", "Where the asymmetry is near 1, Vzz's sign and axis say little.", "The remaining notes are on the crystal's structure and ground state.", "In its magnetic order, a distortion strains the crystal by up to 0.3% and shifts atoms by up to 0.02 Å, which is averaged out in the structure that is given."]}, "run_times": {"this_property": ["r²SCAN single point with electric field gradients, 2 runs (20 atoms, spin-polarised): 65 s (240 k-points) and 1.8 min (512 k-points) on 16 vCPUs (AMD EPYC).", "r²SCAN single point (20 atoms, 256 k-points, spin-polarised): 81 s on 16 vCPUs (AMD EPYC).", "Together these used 68 vCPU-minutes."]}}